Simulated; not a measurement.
{"formula": "Ag2CuVTe4", "space_group": "P-42m", "property": "band gap under pressure", "method": {"name": "r²SCAN+rVV10, from cells of slightly less and more volume with the shape and atoms relaxed, at 0 K", "program": "dft", "known_error": "In our tests of r²SCAN on nine mostly stiff crystals without moments, the gap's dE/d ln V was on average 1.0 eV from the measured one and its dE/dP 7 meV per GPa, though a soft crystal's error per GPa can be many times that."}, "notes": ["The slopes leave out spin–orbit coupling, which can change them.", "The remaining notes are on the crystal's structure and ground state.", "r²SCAN+rVV10 puts Cu's and Ag's filled d levels too high, so such a compound's gap is typically 0.6 to 1.1 eV too narrow, and can close."], "caution": "Some of these results are doubtful; see the notes after them.", "structure": {"cell": {"a": 6.275, "c": 5.911}, "sites": [["Ag", "2e", 0.5, 0, 0], ["Cu", "1b", 0.5, 0.5, 0.5], ["V", "1d", 0.5, 0.5, 0], ["Te", "4n", 0.2643, 0.2643, 0.2625]], "relaxed_in": "r²SCAN+rVV10", "starting_structure": "a calculated one, made by putting other elements into a structure from the Materials Project or the Crystallography Open Database and relaxing it with the learned potential PET-OMat"}, "values": {"gap_slope_with_pressure_meV_per_GPa": -12.0, "gap_slope_with_log_volume_eV": 0.31, "least_direct_gap_slope_with_log_volume_eV": null, "hydrostatic_bulk_modulus_GPa": 26.0}, "ground_state": {"method": "r²SCAN+rVV10", "program": "dft", "energy_above_hull_meV_per_atom": 63, "band_gap_eV": 0.61, "band_gap_with_spin_orbit_eV": 0.56, "magnetic_order": "none"}, "notes_on_the_results": {"notes": ["With 2% less and more volume (steps of 0.02 in ln V), and the shape and atoms relaxed, the pressure changes by +0.54 and −0.50 GPa, which is a bulk modulus of 26.0 GPa. Each 1% of volume changes a by 0.36% and c by 0.29%.", "The r²SCAN+rVV10 gap changes by −8 meV when squeezed and by +4 meV when stretched, so dE/d ln V is 0.31 eV and dE/dP is −12.0 meV per GPa. The two sides differ, so that slope is rough.", "The least direct gap changes by +5 meV when squeezed and by −24 meV when stretched. Those make no single slope. The squeezed side alone gives a dE/d ln V of −0.27 eV and the stretched side −1.22, and neither counts as a result.", "A slope of under 1 eV in the volume is within the method's error, so even its sign is unsure.", "The remaining notes are on the crystal's structure and ground state.", "The crystal's relaxation began in space group Cmm2 with 8 atoms in the primitive cell, and ended within 0.03 Å of the higher symmetry of space group P-42m."]}, "run_times": {"this_property": ["r²SCAN+rVV10 relaxation in a fixed cell, 6 runs (8 atoms, 180 k-points): from 12 s (2 steps) to 28 s (5 steps) on 16 vCPUs (AMD EPYC), summing to 2.0 min.", "r²SCAN+rVV10 single point with band energies, 3 runs (8 atoms, 96 k-points): from 21 s (bands at 38 k-points) to 26 s (bands at 37 k-points) on 4 vCPUs (AMD EPYC), summing to 70 s.", "Together these used 37 vCPU-minutes."]}}